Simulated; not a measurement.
{"formula": "Y4SnC2S", "space_group": "P-6m2", "property": "band gap", "method": {"name": "HSE06, without phonons or spin–orbit coupling, but for the values that name the coupling", "program": "dft", "known_error": "In our tests HSE06 closed several narrow gaps, of up to 0.3 eV, and an optical one of 0.75 eV. A zero can also be false where the real crystal has a lower symmetry."}, "notes": ["The calculation keeps the crystal's symmetry, so it could miss a gap that needs orbitals or charges to order, or atoms to pair."], "structure": {"cell": {"a": 3.675, "c": 14.311}, "sites": [["Y", "2g", 0, 0, 0.3681], ["Y", "2h", "1/3", "2/3", 0.1809], ["Sn", "1a", 0, 0, 0], ["C", "2i", "2/3", "1/3", 0.2732], ["S", "1d", "1/3", "2/3", 0.5]], "relaxed_in": "r²SCAN", "starting_structure": "a calculated one from the Open Quantum Materials Database"}, "values": {"band_gap_eV": 0.0, "band_gap_with_spin_orbit_eV": 0.0}, "ground_state": {"method": "r²SCAN", "program": "dft", "energy_above_hull_meV_per_atom": 54, "band_gap_eV": 0.0, "band_gap_with_spin_orbit_eV": 0.0, "magnetic_order": "none"}, "notes_on_the_results": {"notes": ["When HSE06 is made self-consistent with spin–orbit coupling, there is still no gap."]}, "run_times": {"this_property": ["HSE06 single point with band energies (8 atoms, 128 k-points, bands at 6 k-points): 55 s on 16 vCPUs (Intel Xeon).", "r²SCAN+SOC single point with band energies (8 atoms, 243 k-points, with a search for the band edges over many further k-points): 30 s on 16 vCPUs (Intel Xeon).", "HSE06+SOC single point with band energies (8 atoms, 128 k-points, bands at 3 k-points): 4.3 min on 16 vCPUs (Intel Xeon).", "Together these used 91 vCPU-minutes."]}}